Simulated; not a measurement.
{"formula": "Y4Ru2In5", "space_group": "P2/m", "property": "orbital make-up of the electronic states", "method": {"name": "r²SCAN, with Löwdin's projections of the states", "program": "our DFT code", "known_error": "In our tests on 61 crystals, our DFT code and VASP agreed within 0.05 eV on a centre and 1 point on a share nine times in ten, but another choice of orbitals often changes a share by 10 to 60% of itself, and typically moves a centre by 0.1 eV, or by 0.3 for an early metal's d and 0.7 for a metal's p."}, "notes": ["Our DFT code projects the states on free atoms' orbitals, made orthogonal by Löwdin's method, and our own script averages over energy, so counts and shares are approximate.", "A shell's centre is the mean energy of the middle 80% of its filled states, over all its element's atoms, and its marks are the means around their 10% and 90% points. Its count includes its share of the bonds, so a formally empty shell has one too.", "Energies are from the Fermi level, and states are counted down to −12 eV, or −17 for Y 4d, In 5s and In 5p. A shell may have gaps between its marks, so its centre is a mean and needn't be a level. Weight in a distant band can pull a mark far out, and the centre too.", "Densities of states are of both spins, and are converged to about 5%, except beside narrow peaks and in dips. Those at the Fermi level are averaged over about 0.1 eV, so beside a steep edge they take in its tail.", "The rest of the states lies in shells that aren't named, such as most elements' outer s, or in no orbital, as between the atoms. Most metals' empty p shells aren't projected on, so their neighbours' counts and shares take in part of that weight.", "The d shell of Y is wide enough to take in part of the neighbours' states, so its weight in the filled states and at the Fermi level can be too high.", "These states are calculated without spin–orbit coupling, which would split In 5p."], "values": {"filled_shells": {"Y 4d": {"electrons_per_atom": 2.0, "centre_eV": -2.04, "lower_mark_eV": -5.0, "upper_mark_eV": -0.4}, "Ru 4d": {"electrons_per_atom": 7.5, "centre_eV": -1.89, "lower_mark_eV": -3.0, "upper_mark_eV": -0.7}, "In 5s": {"electrons_per_atom": 1.2, "centre_eV": -5.56, "lower_mark_eV": -7.7, "upper_mark_eV": -2.2}, "In 5p": {"electrons_per_atom": 2.1, "centre_eV": -2.37, "lower_mark_eV": -6.0, "upper_mark_eV": -0.4}}, "states_at_the_fermi_level_per_eV_per_atom": 0.66, "mean_states_per_eV_per_atom_in_ranges_from_the_fermi_level": {"−1.5 to 0 eV": 0.81, "−0.3 to 0 eV": 0.62, "0 to 0.3 eV": 0.66, "0 to 1.5 eV": 0.53}, "shares_at_the_fermi_level_percent": {"In 5p": 33, "Y 4d": 31, "Ru 4d": 26, "In 5s": 3, "the rest": 6}, "states_at_the_fermi_level_per_eV_per_atom_of_its_element": {"Y 4d": 0.55, "Ru 4d": 0.94, "In 5s": 0.049, "In 5p": 0.48}}, "structure": {"cell": {"a": 7.685, "b": 3.6, "c": 9.623, "beta": 93.96}, "sites": [["Y", "2m", 0.2821, 0, 0.5539], ["Y", "2m", 0.3289, 0, 0.1497], ["Ru", "2n", 0.4282, 0.5, 0.3575], ["In", "1b", 0, 0.5, 0], ["In", "2n", 0.0533, 0.5, 0.3236], ["In", "2n", 0.3209, 0.5, 0.8437]], "relaxed_in": "r²SCAN", "starting_structure": "a calculated one from the Alexandria database"}, "ground_state": {"method": "r²SCAN", "program": "our DFT code", "energy_above_hull_meV_per_atom": 65, "magnetic_order": "none"}, "notes_on_the_results": {"notes": ["Within 1.5 eV of the Fermi level the density of states, per eV and atom and averaged over about 0.1 eV, is highest (1.06) at −1.15 eV. Within 1.5 eV of the Fermi level it is lowest (0.39) at +1.25 eV."]}, "run_times": {"this_property": ["Our DFT code, r²SCAN single point with density of states (11 atoms, 200 k-points, 1,134-point k-mesh for the density of states): 50 s on 16 vCPUs (AMD EPYC)."]}}